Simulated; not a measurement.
{"formula": "ZrSnSe3", "space_group": "Pnma", "property": "effective masses", "method": {"name": "r²SCAN+rVV10 without spin–orbit coupling or phonons, as the bare bands' conductivity masses, averaged over each edge's carriers at 300 K", "program": "The DFT code and BoltzTraP2 26.3.1", "known_error": "In our tests against HSE06 with spin–orbit coupling, r²SCAN's mean masses were 8% off for the electrons of 12 semiconductors and 13% off for the holes of nine, which were mostly too light."}, "notes": ["A carrier's mass is the harmonic mean over directions.", "The distance to the next band is the least at one k-point, among the states within 0.1 eV of the edge.", "Spin–orbit coupling on its heavy atoms can change the masses markedly.", "Coordinates of k are in the reciprocal axes of the conventional cell."], "caution": "The crystal's structure or ground state is in some doubt; see the notes after the results.", "values": {"electron_mass_mₑ": 0.73, "electron_masses_by_direction_mₑ": {"along b": 0.26, "along c": 7.9, "along a": 14}, "electron_density_of_states_mass_mₑ": 3.1, "effective_density_of_conduction_states_at_300_K_per_cm3": 1.4e+20, "conduction_bottom_at": "near k = (0.22, 0, 0)", "distance_to_the_next_conduction_band_eV": 0.0, "hole_mass_mₑ": 0.69, "hole_masses_by_direction_mₑ": {"along a": 0.43, "along b": 0.65, "along c": 2.0}, "hole_density_of_states_mass_mₑ": 1.2, "effective_density_of_valence_states_at_300_K_per_cm3": 3.2e+19, "valence_top_at": "near k = (0.22, 0, 0)", "distance_to_the_next_valence_band_eV": 0.0}, "structure": {"cell": {"a": 9.707, "b": 3.859, "c": 14.479}, "sites": [["Zr", "4c", 0.159, 0.25, 0.049], ["Sn", "4c", 0.0509, 0.25, 0.6657], ["Se", "4c", 0.0148, 0.25, 0.8898], ["Se", "4c", 0.1705, 0.25, 0.4885], ["Se", "4c", 0.2673, 0.25, 0.2187]], "relaxed_in": "r²SCAN+rVV10", "starting_structure": "a calculated one from the Alexandria database"}, "ground_state": {"method": "r²SCAN+rVV10", "program": "dft", "energy_above_hull_meV_per_atom": 0, "magnetic_order": "none"}, "notes_on_the_results": {"notes": ["The remaining notes are on the crystal's structure and ground state.", "At its size, the gap in r²SCAN+rVV10 is typically 20 to 40% too narrow, by our tests, and can be under half the real one."]}, "run_times": {"this_property": ["r²SCAN+rVV10 single point with band energies, 7 runs (20 atoms, 48 k-points): from 13 s (bands at 28 k-points) to 98 s (bands at 320 k-points) on 16 vCPUs (AMD EPYC), summing to 5.2 min.", "BoltzTraP2, band interpolation and Boltzmann transport (20 atoms, 9 bands, 564 irreducible k-points): 14 s on 4 vCPUs (Intel Xeon).", "Together these used 85 vCPU-minutes."]}}